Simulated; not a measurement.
{"formula": "AgInGeSe4", "space_group": "I-4", "property": "phonon spectrum", "method": {"name": "harmonic phonons by finite displacements in r²SCAN+rVV10", "program": "The DFT code for the forces and phonopy 4.13 for the interpolation, with our own scripts for the force constants and sums", "known_error": "In our tests of r²SCAN on insulators without moments, the highest optical frequency at Γ, without any longitudinal shift, was typically 1.3% from the measured one (91 crystals) and the entropy at 298 K 1.2% (62), with nine in ten within about 6 and 4%, but one soft polar mode was 30% too low."}, "notes": ["The force constants are from frozen waves at 4 distinct wavevectors, on a superlattice that is at least 12 Å across.", "The LO–TO splitting is from Born charges and ε∞ found by perturbation theory with r²SCAN.", "The optical frequencies at Γ are without the shift of the longitudinal modes.", "The sums over the modes are given whether or not the crystal survives to each temperature, and leave out anharmonicity and thermal expansion.", "An instability between the calculated wavevectors could be missed, as could a weak one to a uniform strain.", "The Debye temperature is that of a Debye spectrum with the same mean frequency, and can lie far from the usual one, which rests on the sound waves.", "The dispersion's lines are in the reciprocal axes of the conventional cell, and run from Γ up to the wave that doubles the primitive cell. A point with * is interpolated, which is least sure for the lowest branches, and can make a real mode imaginary. At ζ = 0 the longitudinal modes have their shift for that direction.", "Wavevectors q are in the reciprocal axes of the conventional cell.", "The remaining notes are on the crystal's structure and ground state.", "r²SCAN+rVV10 puts Cu's and Ag's filled d levels too high, so such a compound's gap is typically 0.6 to 1.1 eV too narrow, and can close."], "caution": "The crystal's structure or ground state is in some doubt; see the notes after the results.", "values": {"has_imaginary_modes": false, "highest_frequency_cm-1": 291, "optical_frequencies_at_gamma_cm-1": [43, 43, 60, 83, 83, 123, 124, 145, 146, 146, 170, 206, 208, 208, 221, 239, 279, 279], "highest_longitudinal_frequency_at_gamma_cm-1": 291, "frequencies_at_zone_boundary_cm-1": {"q = (1/2, 0, 1/2)": [30, 39, 41, 48, 58, 70, 75, 76, 116, 127, 135, 143, 149, 176, 198, 213, 216, 221, 245, 283, 288], "q = (0, 0, 1)": [34, 34, 47, 56, 56, 74, 74, 75, 104, 116, 144, 144, 147, 190, 191, 212, 212, 226, 257, 286, 286], "q = (1/2, 1/2, 0)": [35, 35, 41, 50, 52, 66, 72, 76, 124, 132, 136, 142, 143, 189, 191, 208, 217, 220, 247, 282, 289]}, "dispersion_cm-1": {"(ζ, 0, 0)": {"ζ = 0": [0, 0, 0, 43, 44, 60, 83, 85, 123, 124, 145, 146, 147, 170, 206, 208, 220, 221, 239, 279, 291], "ζ = 1/4*": [21, 24, 36, 42, 50, 59, 79, 82, 122, 122, 142, 145, 148, 172, 201, 211, 219, 221, 241, 280, 290], "ζ = 1/2*": [36, 40, 43, 48, 57, 62, 73, 79, 117, 127, 137, 142, 149, 177, 196, 214, 216, 221, 245, 283, 288], "ζ = 3/4*": [36, 39, 45, 55, 58, 64, 71, 79, 109, 123, 140, 143, 147, 186, 192, 213, 214, 223, 252, 286, 287], "ζ = 1": [34, 34, 47, 56, 56, 74, 74, 75, 104, 116, 144, 144, 147, 190, 191, 212, 212, 226, 257, 286, 286]}, "(ζ, ζ, 0)": {"ζ = 0": [0, 0, 0, 43, 44, 60, 83, 85, 123, 124, 145, 146, 147, 170, 206, 208, 220, 221, 239, 279, 291], "ζ = 1/8*": [16, 19, 26, 44, 46, 59, 81, 82, 123, 123, 143, 145, 149, 171, 203, 210, 219, 221, 240, 280, 290], "ζ = 1/4*": [27, 34, 42, 45, 54, 57, 74, 80, 122, 124, 140, 143, 150, 174, 199, 212, 217, 221, 242, 282, 288], "ζ = 3/8*": [33, 39, 43, 48, 54, 64, 71, 77, 124, 128, 138, 141, 147, 182, 195, 210, 217, 220, 246, 283, 288], "ζ = 1/2": [35, 35, 41, 50, 52, 66, 72, 76, 124, 132, 136, 142, 143, 189, 191, 208, 217, 220, 247, 282, 289]}, "(0, 0, ζ)": {"ζ = 0": [0, 0, 0, 43, 43, 61, 83, 83, 124, 124, 146, 146, 153, 170, 206, 208, 208, 225, 258, 279, 279], "ζ = 1/4*": [13, 13, 25, 43, 43, 59, 82, 82, 119, 126, 145, 145, 151, 172, 204, 209, 209, 226, 258, 280, 280], "ζ = 1/2*": [25, 25, 47, 47, 47, 56, 80, 80, 113, 124, 145, 145, 148, 177, 200, 210, 210, 226, 257, 283, 283], "ζ = 3/4*": [32, 32, 49, 52, 52, 67, 76, 76, 107, 119, 144, 144, 147, 184, 196, 211, 211, 226, 257, 285, 285], "ζ = 1": [34, 34, 47, 56, 56, 74, 74, 75, 104, 116, 144, 144, 147, 190, 191, 212, 212, 226, 257, 286, 286]}}, "density_of_states": {"bin_width_cm-1": 20, "percent_of_modes": [1, 9, 15, 12, 1, 3, 10, 11, 3, 6, 11, 4, 5, 0, 9]}, "mean_frequency_cm-1": 140, "mean_frequency_by_element_cm-1": {"Ag": 77, "In": 123, "Ge": 198, "Se": 146}, "debye_temperature_of_the_mean_frequency_K": 269, "widest_gap_cm-1": 21, "branch_groups": [{"branches": 8, "range_cm-1": [0, 85], "kinetic_energy_percent": {"Se": 45, "Ag": 26, "In": 20}}, {"branches": 5, "range_cm-1": [104, 153], "kinetic_energy_percent": {"Se": 67, "Ag": 18}}, {"branches": 5, "range_cm-1": [170, 226], "kinetic_energy_percent": {"Se": 77, "In": 21}}, {"branches": 1, "range_cm-1": [239, 258], "kinetic_energy_percent": {"Ge": 52, "Se": 47}}, {"branches": 2, "range_cm-1": [279, 291], "kinetic_energy_percent": {"Ge": 63, "Se": 36}}], "zero_point_energy_meV_per_atom": 26.1, "vibrational_free_energy_meV_per_atom": {"50 K": 25, "100 K": 18, "200 K": -8, "298 K": -45, "600 K": -202, "1000 K": -469}, "vibrational_entropy_J_per_K_mol_atoms": {"50 K": 7.7, "100 K": 17.4, "200 K": 31.4, "298 K": 40.7, "600 K": 57.7, "1000 K": 70.3}, "isochoric_heat_capacity_J_per_K_mol_atoms": {"50 K": 10.4, "100 K": 17.5, "200 K": 22.4, "298 K": 23.7, "600 K": 24.6, "1000 K": 24.8}, "isochoric_specific_heat_at_298_K_J_per_g_K": 0.272, "mean_on_site_force_constant_N_per_m": {"Ag": 52, "In": 140, "Ge": 208, "Se": 124}, "rms_displacement_along_one_axis_at_298_K_Å": {"Ag": 0.173, "In": 0.127, "Ge": 0.119, "Se": 0.131}, "rms_displacement_along_one_axis_at_0_K_Å": {"Ag": 0.054, "In": 0.043, "Ge": 0.044, "Se": 0.047}, "rms_displacement_by_axis_at_298_K_Å": {"Ag": {"c": 0.161, "perpendicular to c": 0.178}, "In": {"c": 0.131, "perpendicular to c": 0.124}, "Ge": {"c": 0.111, "perpendicular to c": 0.123}, "Se": {"c": 0.139, "perpendicular to c": 0.126}}}, "structure": {"cell": {"a": 6.02, "c": 10.547}, "sites": [["Ag", "2a", 0, 0, 0], ["In", "2b", 0, 0, 0.5], ["Ge", "2c", 0, 0.5, 0.25], ["Se", "8g", 0.2435, 0.2524, 0.356]], "relaxed_in": "r²SCAN+rVV10", "starting_structure": "a calculated one from the Alexandria database"}, "ground_state": {"method": "r²SCAN+rVV10", "program": "dft", "energy_above_hull_meV_per_atom": 19, "magnetic_order": "none"}, "notes_on_the_results": {"notes": ["The zone's boundary is listed only where a wave doubles the cell. The softest mode there has 45% of its kinetic energy on Se, 25% on Ag, 20% on In and 10% on Ge.", "The remaining notes are on the crystal's structure and ground state.", "The crystal lies 19 meV per atom above another structure of this formula, one from the Materials Project in space group I-4 too but with its atoms arranged differently."]}, "run_times": {"this_property": ["r²SCAN+rVV10 single point, 13 runs (7 atoms, 128 k-points): 19 to 30 s each on 4 vCPUs (AMD EPYC), summing to 6.1 min.", "r²SCAN+rVV10 single point, 38 runs (14 atoms, 64 k-points): 13 to 24 s each on 16 vCPUs (AMD EPYC), summing to 11 min.", "r²SCAN DFPT permittivity and Born charges with their ground state (7 atoms, 5×5×5 k-mesh, further k-points of its own for the field's response): 23 s on 16 vCPUs (AMD EPYC).", "phonopy, phonon spectrum and thermal properties from given force constants (7 atoms): 3 s on 4 vCPUs (Intel Xeon).", "phonopy, phonon density of states from given force constants (7 atoms): 2 s on 4 vCPUs (Intel Xeon).", "phonopy, phonon dispersion from given force constants (7 atoms): 2 s on 4 vCPUs (Intel Xeon).", "Together these used 3.5 vCPU-hours."]}}